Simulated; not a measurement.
{"formula": "KAlTi2O6", "space_group": "C2/c", "property": "effective masses", "method": {"name": "r²SCAN without spin–orbit coupling or phonons, as the bare bands' conductivity masses, averaged over each edge's carriers at 300 K", "program": "The DFT code and BoltzTraP2 26.3.1"}, "notes": ["A carrier's mass is the harmonic mean over directions.", "The distance to the next band is the least at one k-point, among the states within 0.1 eV of the edge.", "Coordinates of k are in the reciprocal axes of the conventional cell.", "The remaining notes are on the crystal's structure and ground state.", "In a wide-gap oxide of Ti, V, Nb, Ta, Mo or W, the gap in r²SCAN is typically 0 to 15% below the measured edge of absorption, by our tests."], "caution": "Some of these results are doubtful; see the notes after them.", "values": {"electron_mass_mₑ": 5.8, "electron_masses_by_direction_mₑ": {"at 6° from c": 3.2, "at 6° from the normal to the bc plane": 7.5, "along b": 14}, "electron_density_of_states_mass_mₑ": 7.0, "effective_density_of_conduction_states_at_300_K_per_cm3": 4.6e+20, "conduction_bottom_at": "zone-boundary point k = (0, 1, 0)", "distance_to_the_next_conduction_band_eV": 0.36, "hole_mass_mₑ": 4.0, "hole_masses_by_direction_mₑ": {"normal to the bc plane": 2.2, "along b": 6.3, "along c": 7.4}, "hole_density_of_states_mass_mₑ": 7.5, "effective_density_of_valence_states_at_300_K_per_cm3": 5.1e+20, "valence_top_at": "near k = (0.01, 1, −0.25)", "distance_to_the_next_valence_band_eV": 0.0}, "structure": {"cell": {"a": 9.126, "b": 11.439, "c": 6.131, "beta": 112.49}, "sites": [["K", "4e", 0, 0.1039, 0.25], ["Al", "4e", 0, 0.799, 0.25], ["Ti", "8f", 0.144, 0.4191, 0.1545], ["O", "8f", 0.0734, 0.282, 0.0116], ["O", "8f", 0.122, 0.4602, 0.4444], ["O", "8f", 0.1442, 0.1042, 0.7274]], "relaxed_in": "r²SCAN", "starting_structure": "a calculated one from the Alexandria database"}, "ground_state": {"method": "r²SCAN", "program": "dft", "energy_above_hull_meV_per_atom": 57, "magnetic_order": "none"}, "notes_on_the_results": {"on_the_method": {"known_error": "We have no test on bands as narrow as its electrons' and holes', whose masses depend strongly on the functional, and whose real carriers often hop as small polarons."}}, "run_times": {"this_property": ["r²SCAN single point with band energies, 5 runs (20 atoms, 36 k-points): from 15 s (bands at 54 k-points) to 37 s (bands at 320 k-points) on 16 vCPUs (Intel Xeon), summing to 1.9 min.", "r²SCAN single point with band energies, 2 runs (20 atoms, 36 k-points): 11 s (bands at 13 k-points) and 13 s (bands at 2 k-points) on 4 vCPUs (Intel Xeon).", "BoltzTraP2, band interpolation and Boltzmann transport (20 atoms, 8 bands, 578 irreducible k-points): 24 s on 4 vCPUs (AMD EPYC).", "Together these used 34 vCPU-minutes."]}}